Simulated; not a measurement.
{"formula": "Ti2Mn2Ir2AlSi", "space_group": "P-4m2", "property": "plasma frequency and Fermi velocity", "method": {"name": "r²SCAN", "program": "The DFT code and BoltzTraP2 26.3.1", "known_error": "In our tests on 28 metals, its plasma frequencies missed the measured ones by 13% in the median and were mostly too high, most of all in the magnets Fe and FeSn, at 1.7 and 2.6 times the measured."}, "notes": ["BoltzTraP2 interpolated the bands from 432 irreducible k-points. The sums over the Fermi surface are at 300 K, without spin–orbit coupling, averaged over magnetic domains. The plasma frequency is Drude's, unscreened. All electrons are taken to have one mean free path λ, which isn't calculated. Correlations that make electrons heavier are left out.", "These are the figures of the magnetic order that is given, and can change much with that order.", "The remaining notes are on the crystal's structure and ground state.", "r²SCAN can give a metal moments that are too large, or that the real one lacks, and can choose the wrong order."], "caution": "Some of these results are doubtful; see the notes after them.", "values": {"plasma_frequency_eV": 0.56, "rms_fermi_velocity_1e5_m_per_s": 1.68, "resistivity_times_mean_free_path_1e-16_ohm_m2": 316, "lowest_plasma_frequency_eV": 0.5, "highest_plasma_frequency_eV": 0.58, "resistivity_times_mean_free_path_along_best_axis_1e-16_ohm_m2": 277, "resistivity_times_mean_free_path_along_worst_axis_1e-16_ohm_m2": 440, "spin_polarisation_of_current_percent": -73}, "structure": {"cell": {"a": 4.196, "c": 5.98}, "sites": [["Ti", "1a", 0, 0, 0], ["Ti", "1c", 0.5, 0.5, 0.5], ["Mn", "2g", 0, 0.5, 0.2554], ["Ir", "2g", 0, 0.5, 0.7463], ["Al", "1b", 0.5, 0.5, 0], ["Si", "1d", 0, 0, 0.5]], "relaxed_in": "r²SCAN", "starting_structure": "a calculated one from the Open Quantum Materials Database"}, "ground_state": {"method": "r²SCAN", "program": "dft", "energy_above_hull_meV_per_atom": 67, "magnetic_order": "ferromagnetic"}, "notes_on_the_results": {"notes": ["The plasma frequency is 0.58 eV in the ab plane and 0.50 along c, with a root mean square of 0.56.", "The resistivity times λ is 277 × 10⁻¹⁶ Ω m² in the ab plane and 440 along c, with a harmonic mean of 316.", "The mean plasma frequency is 0.21 eV for the majority spin and 0.52 eV for the minority spin, which add in squares. In these sums the two spins have 0.01 and 0.05 states per eV and atom, with root-mean-square velocities of 2.01 and 1.65 × 10⁵ m/s. With one relaxation time, the current's spin polarisation is 73%, in favour of the minority spin.", "In this method it has few carriers, whose number rests on a slight overlap of the bands, so these figures are only rough.", "The remaining notes are on the crystal's structure and ground state.", "In its magnetic order, a distortion strains the crystal by up to 0.2% and shifts atoms by up to 0.08 Å, which is averaged out in the structure that is given."]}, "run_times": {"this_property": ["r²SCAN single point with band energies, 5 runs (16 atoms, 432 k-points, spin-polarised): from 44 s (bands at 72 k-points) to 1.9 min (bands at 320 k-points) on 16 vCPUs (AMD EPYC), summing to 7.3 min.", "BoltzTraP2, band interpolation and Boltzmann transport, 3 runs (16 atoms, 10 bands): from 5 s (72 irreducible k-points) to 7 s (432 irreducible k-points) on 4 vCPUs (AMD EPYC), summing to 17 s.", "Together these used 2.0 vCPU-hours."]}}